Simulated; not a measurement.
{"formula": "Ti3AuC", "space_group": "P2_1/m", "property": "optical response and colour of a metal", "method": {"name": "r²SCAN", "program": "dft", "known_error": "In our tests on 21 metals, its reflectance near 633 nm missed the measured one by 4 percentage points in the median, but by 19 to 28 in copper, TiN and AuAl₂, and in an earlier test by 38 in VN."}, "notes": ["The spectrum is that of independent particles, without local fields or spin–orbit coupling. The free electrons' damping isn't calculated, but taken as 0.1 eV. The transitions between bands are smeared by 0.1 eV, and their lifetimes, which would smooth peaks and dips, are left out.", "A reflectance is a flat surface's at normal incidence, and the colour is that of its mirror reflection in daylight. They and ε are means over polarisations. The film is free-standing and has that mean ε, and the sunlight is AM1.5G. The sphere is far smaller than the wavelength, and a value for a range is a mean over photon energy.", "r²SCAN puts the filled d bands of Au too high, so any transitions from them begin too low, in a true metal by some tenths of an eV.", "The lowest plasmon is taken as the first energy at which ε₁ rises through zero with an ε₂ under 2, or under 5 if that zero is sharp. The strongest peak of energy loss can lie far higher. Over 8 eV ε₁ often grazes zero, so the plasmon can be many eV wide, and another zero could have counted. Its energy hasn't been tested against measurement."], "values": {"unscreened_plasma_energy_of_free_electrons_eV": 2.6, "least_unscreened_plasma_energy_over_polarisations_eV": 1.83, "polarisation_of_plasmon_and_onset": "in the direction in which the crystal conducts best", "lowest_plasmon_eV": 13.9, "interband_onset_eV": null, "reflectance_percent": {"450 nm": 47, "550 nm": 50, "633 nm": 51, "650 nm": 51}, "permittivity_at_633_nm": {"ε1": 3.2, "ε2": 19}, "interband_ε2": {"0.5 eV": 70, "0.75 eV": 44, "1 eV": 29, "1.25 eV": 24, "1.5 eV": 23, "2 eV": 19, "3 eV": 12, "5 eV": 10}, "colour_CIELAB": {"L*": 76, "a*": 0, "b*": 3, "C*": 3}, "sunlight_absorbed_by_an_opaque_piece_percent": 46, "daylight_through_a_10_nm_film_percent": 26, "width_of_hyperbolic_range_eV": 0.0, "absorption_of_a_small_sphere_in_water_um2_per_um3": {"400 to 700 nm": 15, "700 to 1350 nm": 5.5}, "mean_interband_ε2_from_800_to_2500_nm": 35}, "structure": {"cell": {"a": 6.039, "b": 3.101, "c": 8.396, "beta": 110.95}, "sites": [["Ti", "2e", 0.0522, 0.25, 0.3754], ["Ti", "2e", 0.3046, 0.25, 0.9074], ["Ti", "2e", 0.5593, 0.25, 0.3354], ["Au", "2e", 0.8126, 0.25, 0.8634], ["C", "2e", 0.1955, 0.25, 0.6404]], "relaxed_in": "r²SCAN", "starting_structure": "a calculated one from the Alexandria database"}, "ground_state": {"method": "r²SCAN", "program": "dft", "energy_above_hull_meV_per_atom": 75, "magnetic_order": "none"}, "notes_on_the_results": {"notes": ["The free electrons' plasma energy is 2.60 eV (3.3 along b, 2.4 at 38° from c and 1.8 at 17° from a). The plasmon is given for light polarised in the direction in which the crystal conducts best. That polarisation's ε₁ first rises through zero at 1.25 eV, but with an ε₂ of 22 that is too damped to count as a plasmon. The lowest zero that is sharp, or has little loss, is the plasmon at 13.90 eV.", "For light polarised in the direction in which the crystal conducts best, the ε₂ of the transitions between bands is already over 1 at 0.3 eV, the lowest energy that is looked at, so no onset is given. A clear window, in which it stays under 1 just above the plasmon, is looked for only where the plasmon lies under 5 eV.", "At 633 nm, depending on the polarisation, the reflectance runs from 49 to 53%, a contrast of 4 points.", "The absorption of a small sphere of it in water has no strong, clear peak between 0.5 and 5 eV, but rises to 41 μm² per μm³ by 5 eV. The sphere's plasmon needs ε₁ near −3.5 and a small ε₂.", "From 4.87 eV to 5.87 eV, ε₁ is negative for one polarisation and positive for another, and that is the widest of several such stretches. But to count as hyperbolic it has to be larger in size than ε₂ in both, and no such range is 0.05 eV wide. Within that stretch it comes nearest at 5.59 eV, where ε is −1.7 + 9.9i nearly perpendicular to the bc plane and 2.0 + 11i at 6° from c.", "The remaining notes are on the crystal's structure and ground state.", "The crystal lies 75 meV per atom above another structure of this formula, one from Alexandria in space group Pm-3m."]}, "run_times": {"this_property": ["r²SCAN single point with independent-particle optics (10 atoms, 420 k-points, 210-point k-mesh for the optics, 138 bands, k·p interpolation between the k-points): 54 s on 16 vCPUs (Intel Xeon)."]}}